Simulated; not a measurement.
{"formula": "Na2PtH6", "space_group": "Fm-3m", "property": "point defect", "of": {"defect": "Pt vacancy"}, "method": {"name": "HSE06 supercell at one k-point, with the atoms held where r²SCAN left them after a search in PBEsol, and corrected for its size", "program": "VASP 6.6.1, with our DFT code for the band gap and the permittivities, and pydefect 0.10.1 for the correction"}, "notes": ["At a charge of −2 or above, the vacancy's holes can bond the anions around it in many ways. So further starting structures brought those anions together, or moved one towards the empty site. The most promising new structures, if any, were also relaxed in r²SCAN, and count where it finds them clearly lower. A still lower one isn't ruled out.", "Only the nearest neighbours are listed, so longer bonds may be left out.", "In such a compound of Pt, HSE06's gap may be too wide as well as too narrow, and the levels' depths err with it.", "The remaining notes are on the crystal's structure and ground state.", "The gap in r²SCAN is typically 20 to 30% too narrow, by our tests.", "With spin–orbit coupling a gap in r²SCAN is usually too narrow, so it needn't be nearer the real one than the gap without."], "values": {"host_band_gap_eV": 4.61, "stable_charges": [2, 0], "further_charges_may_be_stable": true, "transition_levels": [{"charges": "+2/0", "above_valence_band_eV": 3.48, "below_conduction_band_eV": 1.12}]}, "structure": {"cell": {"a": 7.266}, "sites": [["Na", "8c", 0.25, 0.25, 0.25], ["Pt", "4a", 0, 0, 0], ["H", "24e", 0.2251, 0, 0]], "relaxed_in": "r²SCAN", "starting_structure": "a calculated one from the Materials Project"}, "ground_state": {"method": "r²SCAN", "program": "our DFT code", "energy_above_hull_meV_per_atom": 0, "magnetic_order": "none"}, "notes_on_the_results": {"notes": ["Charges from +2 to −4 were calculated, in a supercell of 72 atoms whose images lie 10.3 Å apart. There, at one mean-value k-point, away from Γ, VASP relaxed 39 defect structures with PBEsol, and then, with r²SCAN, the best at each charge that the defect held. A relaxation stops, often at its first step in the second functional, once it is predicted to gain under 4 meV more in the first or 8 meV in the second, and that gain is counted. One that runs out of steps may have up to 50 meV left. The size correction (after Kumagai and Oba) uses a static permittivity of 6.6.", "VASP then ran HSE06 on three of the defect's structures and on the perfect cell, with the atoms held. Those are the states that were stable in r²SCAN or might become so, and the hybrid hasn't tested any other charge. The valence-band top is the perfect cell's highest level, moved by r²SCAN's step from its k-point to the true top, and the gap of 4.6 eV is HSE06's by our DFT code. These values leave out spin–orbit coupling, which narrows the ground state's gap by 0.15 eV.", "As the Fermi level rises through the gap, the defect's charge goes from +2 to 0. (+2/0) lies 3.48 eV above the valence-band top and 1.12 eV below the conduction-band bottom. It takes more than one electron at once, but there the charge +1 lies 0.04 eV higher, so near that a negative U isn't shown. No negative state was found to be stable in the gap.", "Counting from the valence-band top, the study from r²SCAN's energies, in the same gap, has (+2/+1) at 3.41 eV; (+1/0) at 3.44 eV.", "At a charge of 0, one H atom nearby moves 3.1 Å, into the empty site, and then has 1 H at 0.78 Å, and 4 atoms have between them formed 2 H–H bonds of 0.79 Å. At a charge of +2, one H atom nearby moves 2.1 Å, into the empty site, and then has 1 H at 0.77 Å, while 2 other H atoms move 2.0 to 2.1 Å, and 6 atoms have between them formed 3 H–H bonds of 0.77 Å."], "on_the_method": {"known_error": "This sort of defect wasn't checked systematically, but donors' levels deeper than 0.1 eV were 0.3 eV from measured ones on average, and anion vacancies' 0.5 eV."}}, "run_times": {"this_property": ["Our DFT code, r²SCAN single point (9 atoms, 5×5×5 k-mesh): 3 s on 4 vCPUs (Intel Xeon 6975P-C).", "Our DFT code, HSE06 single point with band energies (9 atoms, 4×4×4 k-mesh, bands at 1 k-point): 6 s on 16 vCPUs (Intel Xeon).", "Our DFT code, r²SCAN single point with band energies (9 atoms, 6×6×6 k-mesh, bands at 4 k-points): 5 s on 4 vCPUs (Intel Xeon).", "Our DFT code, r²SCAN DFPT Γ-point phonons, permittivity and Born charges with their ground state (9 atoms, 5×5×5 k-mesh, further k-points of its own for the field's response): 14 s on 4 vCPUs (Intel Xeon).", "pydefect, finite-size charge corrections, 36 runs: 2 to 4 s each on 4 vCPUs, summing to 90 s.", "Its runs, timed or not, include those on the perfect crystal, and the semilocal search for the defect's structures."]}}